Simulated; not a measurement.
{"formula": "Sc2PtAs", "space_group": "Amm2", "property": "Bader charges", "method": {"name": "r²SCAN, with Bader's analysis of the density", "program": "our DFT code", "known_error": "In our tests on over 100 crystals, our DFT code's and VASP's mean charges of an element differed by 0.01 e in the median, and by about 0.3 e at most, in perchlorates, where our DFT code's match a calculation with all the electrons."}, "notes": ["A Bader charge is not an oxidation state: in a salt it's usually smaller, and in an alloy it also counts how the atoms share the space.", "Our own script averages the atoms' charges, and gives any maximum of the density on a bond between two like atoms of a non-metal or metalloid to those atoms.", "Electrons between the atoms, as in an electride, count as an atom's unless the density has a maximum there.", "The values leave out spin–orbit coupling."], "values": {"mean_charges_e": {"Sc": 1.66, "Pt": -1.85, "As": -1.46}, "mean_basin_volumes_Å3": {"Sc": 10.9, "Pt": 28.3, "As": 25.7}}, "structure": {"cell": {"a": 3.999, "b": 3.735, "c": 10.171}, "sites": [["Sc", "2a", 0, 0, 0], ["Sc", "2b", 0.5, 0, 0.2827], ["Pt", "2a", 0, 0, 0.7365], ["As", "2b", 0.5, 0, 0.556]], "relaxed_in": "r²SCAN", "starting_structure": "a calculated one from the Alexandria database"}, "ground_state": {"method": "r²SCAN", "program": "our DFT code", "energy_above_hull_meV_per_atom": 95, "magnetic_order": "none"}, "run_times": {"this_property": ["Our DFT code, r²SCAN single point with Bader charges (4 atoms, 3,024 k-points): 68 s on 4 vCPUs (Intel Xeon)."]}}